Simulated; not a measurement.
{"formula": "CuI", "space_group": "F-43m", "property": "relaxed structure and ground state", "method": {"name": "OFR2", "program": "VASP 6.6.1", "in_general": "The crystal is relaxed with density functional theory in VASP, a plane-wave PAW code, using OFR2, a meta-GGA functional that takes the density's Laplacian in place of the orbitals' kinetic energy, with spin. DFT starts from a learned potential's guess (PET-MAD or PET-OMat) where that lies near the starting structure, and from the starting structure too where the guess goes far. A few collinear magnetic orders are tried wherever a moment survives, and the relaxation keeps the starting symmetry unless such an order lowers it. All this is at 0 K, for perfectly ordered crystals, without zero-point energy, spin–orbit coupling, a Hubbard U or long-range dispersion forces. VASP gives the energies, forces and stresses, and our own optimiser moves the atoms and the cell, with the stress corrected for the finite cutoff. In our tests 14 of 17 magnets with up to four atoms gave a result, for 4 to 38 core-hours each, and most larger ones hadn't after three hours on 16 CPUs. Its stress missed its energy's slope by enough to move the volumes of elemental H, Mn and Fe by 4 to 5%, and its forces on Zr were noisy by up to 0.08 eV/Å. Two elements that it doesn't take here converged in it to energies that seem too low by over 0.1 eV per atom, and a compound could do the same.", "caveats": ["Spin–orbit coupling, which is left out, may narrow this gap. In our tests on 207 iodides, pooled over methods from PBE and r²SCAN to hybrids and G₀W₀, it took 0.2 eV off the gap in the median, and up to 0.5.", "In our tests this functional took one or more elements, which it isn't run on, to energies that seem too low by over 0.1 eV per atom. A compound could do the same."]}, "structure": {"cell": {"a": 5.947}, "sites": [["Cu", "4a", 0, 0, 0], ["I", "4c", 0.25, 0.25, 0.25]], "relaxed_in": "OFR2", "starting_structure": "a measured one from the Crystallography Open Database", "before_relaxation": {"space_group": "F-43m", "cell": {"a": 6.054}, "sites": [["Cu", "4a", 0, 0, 0], ["I", "4c", 0.25, 0.25, 0.25]]}}, "values": {"volume_Å3_per_atom": 26.29, "density_g_per_cm3": 6.01, "formation_energy_eV_per_atom": -0.147, "band_gap_eV": 1.43, "least_direct_gap_eV": 1.43, "magnetic_order": "none"}, "measured": ["Measured at an unlisted temperature: a = 6.054 Å (Hull and Keen, Physical Review B, 1994; COD 9013920). The relaxed volume is 5.2% smaller."], "notes_on_the_results": {"notes": ["Relaxed CuI: space group F-43m, 2 atoms in the primitive cell, 26.29 Å³ per atom, 6.01 g/cm³", "Neighbours: Cu has 4 I at 2.58 Å [CuI₄ tetrahedron]. I has 4 Cu at 2.58 Å.", "Formation energy: −0.147 eV per atom, from fcc Cu (space group Fm-3m) and solid I₂ (space group Cmce).", "Magnetism: no moments survive from a start with parallel spins.", "Band gap (OFR2): 1.43 eV, direct, at Γ. Spin–orbit coupling, which is left out, may narrow this gap. In our tests on 207 iodides, pooled over methods from PBE and r²SCAN to hybrids and G₀W₀, it took 0.2 eV off the gap in the median, and up to 0.5."]}, "run_times": {"this_calculation": ["VASP, OFR2 single point, 2 runs (2 atoms): 25 s (5×5×5 k-mesh, spin-polarised, light settings) and 32 s (7×7×7 k-mesh) on 4 vCPUs (AMD EPYC).", "The learned potential PET-OMat, finite-difference Hessian to precondition DFT's relaxation, 2 runs (2 atoms): 10 to 15 s each on 4 vCPUs (AMD EPYC).", "VASP, OFR2 relaxation, 2 runs (2 atoms, 3 steps): 62 s (5×5×5 k-mesh) and 72 s (7×7×7 k-mesh) on 4 vCPUs (AMD EPYC).", "VASP, OFR2 single point with band energies (2 atoms, 6×6×6 k-mesh, bands at 53 k-points): 52 s on 4 vCPUs (AMD EPYC).", "Together these used 18 vCPU-minutes."]}}